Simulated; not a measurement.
{"formula": "Zr2NiAs2", "space_group": "P6_3/mmc", "property": "shifts of the vibrations at Γ with pressure", "method": {"name": "harmonic modes at Γ, from force constants by perturbation theory in r²SCAN, in cells with 2% less and more volume, with the shape and atoms relaxed", "program": "The DFT code, with our own scripts for the modes and their slopes", "known_error": "In our only test on a metal, Sb, the slope was nearly twice the measured one, while in 14 insulators without moments, half of 62 measured slopes, all under 10 cm⁻¹ per GPa, were met within 0.4."}, "notes": ["A Grüneisen parameter is −d ln ν/d ln V, and a slope is that times the frequency over the bulk modulus, both at zero pressure and 0 K.", "In our tests, two codes' Grüneisen parameters differed by up to 0.15 for lines above 170 cm⁻¹, and mostly by up to 0.4 for those from 90 to 150, and none under 90 was compared. For a line near 90 cm⁻¹ that pressure softens fast, they were −5.9 and −4.4.", "In our tests on 20 non-magnetic metals in r²SCAN, 1.5 times the k-points along each axis changed the highest line's Grüneisen parameter by 3% or less in 18, and by 10 and 14% in the other two.", "The k-points can move a metal's low modes far: in our tests a denser mesh raised one by half in one metal, and made a large imaginary one real in another."], "caution": "Some of these results are doubtful; see the notes after them.", "structure": {"cell": {"a": 3.906, "c": 13.258}, "sites": [["Zr", "4f", "1/3", "2/3", 0.6122], ["Ni", "2b", 0, 0, 0.25], ["As", "2a", 0, 0, 0], ["As", "2c", "1/3", "2/3", 0.25]], "relaxed_in": "r²SCAN", "starting_structure": "a calculated one from the Materials Project"}, "values": {"highest_mode_slope_cm-1_per_GPa": 3.3, "highest_mode_gruneisen_parameter": 1.45, "least_gruneisen_parameter_of_modes_from_50_cm-1": 1.1, "modes": [{"frequency_cm-1": 83, "symmetry": "E2g", "allowed_in": "Raman", "gruneisen_parameter": 2.2, "slope_cm-1_per_GPa": 1.3, "kinetic_energy_and_motion": "As 36%, Zr 32%, Ni 31%"}, {"frequency_cm-1": 84, "symmetry": "E2u", "allowed_in": "neither Raman nor infrared", "gruneisen_parameter": 2.3, "slope_cm-1_per_GPa": 1.3, "kinetic_energy_and_motion": "Zr 65%, As 35%"}, {"frequency_cm-1": 102, "symmetry": "B1g", "allowed_in": "neither Raman nor infrared", "gruneisen_parameter": 1.1, "slope_cm-1_per_GPa": 0.8, "kinetic_energy_and_motion": "Ni 62%, Zr 26%"}, {"frequency_cm-1": 118, "symmetry": "A2u", "allowed_in": "infrared", "gruneisen_parameter": 1.7, "slope_cm-1_per_GPa": 1.4, "kinetic_energy_and_motion": "Ni 81%"}, {"frequency_cm-1": 123, "symmetry": "B2u", "allowed_in": "neither Raman nor infrared", "gruneisen_parameter": 1.8, "slope_cm-1_per_GPa": 1.6, "kinetic_energy_and_motion": "Zr 63%, As 37%"}, {"frequency_cm-1": 140, "symmetry": "B1g", "allowed_in": "neither Raman nor infrared", "gruneisen_parameter": 1.3, "slope_cm-1_per_GPa": 1.3, "kinetic_energy_and_motion": "As 55%, Ni 32%"}, {"frequency_cm-1": 142, "symmetry": "E1u", "allowed_in": "infrared", "gruneisen_parameter": 2.2, "slope_cm-1_per_GPa": 2.2, "kinetic_energy_and_motion": "As 49%, Ni 32%, Zr 19%"}, {"frequency_cm-1": 152, "symmetry": "E1g", "allowed_in": "Raman", "gruneisen_parameter": 2.4, "slope_cm-1_per_GPa": 2.6, "kinetic_energy_and_motion": "Zr 100%"}, {"frequency_cm-1": 173, "symmetry": "E2g", "allowed_in": "Raman", "gruneisen_parameter": 2.34, "slope_cm-1_per_GPa": 2.8, "kinetic_energy_and_motion": "Zr 68%, As 16%, Ni 16%"}, {"frequency_cm-1": 187, "symmetry": "A2u", "allowed_in": "infrared", "gruneisen_parameter": 1.66, "slope_cm-1_per_GPa": 2.2, "kinetic_energy_and_motion": "As 81%, Zr 15%"}, {"frequency_cm-1": 187, "symmetry": "A1g", "allowed_in": "Raman", "gruneisen_parameter": 2.02, "slope_cm-1_per_GPa": 2.6, "kinetic_energy_and_motion": "Zr 100%"}, {"frequency_cm-1": 203, "symmetry": "B1g", "allowed_in": "neither Raman nor infrared", "gruneisen_parameter": 2.08, "slope_cm-1_per_GPa": 2.9, "kinetic_energy_and_motion": "Zr 62%, As 32%"}, {"frequency_cm-1": 226, "symmetry": "A2u", "allowed_in": "infrared", "gruneisen_parameter": 1.61, "slope_cm-1_per_GPa": 2.5, "kinetic_energy_and_motion": "As 67%, Zr 32%"}, {"frequency_cm-1": 229, "symmetry": "B2u", "allowed_in": "neither Raman nor infrared", "gruneisen_parameter": 1.73, "slope_cm-1_per_GPa": 2.8, "kinetic_energy_and_motion": "As 63%, Zr 37%"}, {"frequency_cm-1": 247, "symmetry": "E1u", "allowed_in": "infrared", "gruneisen_parameter": 1.81, "slope_cm-1_per_GPa": 3.1, "kinetic_energy_and_motion": "As 65%, Zr 35%"}, {"frequency_cm-1": 248, "symmetry": "E2u", "allowed_in": "neither Raman nor infrared", "gruneisen_parameter": 1.8, "slope_cm-1_per_GPa": 3.1, "kinetic_energy_and_motion": "As 65%, Zr 35%"}, {"frequency_cm-1": 324, "symmetry": "E2g", "allowed_in": "Raman", "gruneisen_parameter": 1.44, "slope_cm-1_per_GPa": 3.3, "kinetic_energy_and_motion": "Ni 53%, As 47%; stretches Ni–As"}, {"frequency_cm-1": 325, "symmetry": "E1u", "allowed_in": "infrared", "gruneisen_parameter": 1.45, "slope_cm-1_per_GPa": 3.3, "kinetic_energy_and_motion": "Ni 53%, As 47%; stretches Ni–As"}], "bulk_modulus_GPa": 144, "percent_change_of_axes_for_1_percent_of_volume": {"a": 0.23, "c": 0.53}}, "ground_state": {"method": "r²SCAN", "program": "dft", "energy_above_hull_meV_per_atom": 0, "magnetic_order": "none"}, "notes_on_the_results": {"notes": ["If it's really a metal, free electrons largely hide the infrared lines.", "A separate calculation of its harmonic spectrum, by frozen waves, found no imaginary mode at its own wavevectors."]}, "run_times": {"this_property": ["r²SCAN relaxation in a fixed cell, 5 runs (10 atoms, 676 k-points): from 7 s (1 step) to 21 s (2 steps) on 16 vCPUs (Intel Xeon), summing to 66 s.", "r²SCAN DFPT Γ-point phonons with their ground state, 3 runs (10 atoms, 676 k-points): 14 to 17 min each on 16 vCPUs (Intel Xeon), summing to 46 min.", "Together these used 13 vCPU-hours."]}}